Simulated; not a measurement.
{"formula": "Ba4Nb2O9", "space_group": "P6_3/m", "property": "point defect", "of": {"defect": "F on O's site", "site": ["O", "6h", 0.4733, 0.0431, 0.25]}, "method": {"name": "r²SCAN supercell at one k-point, searched from several starting structures in PBEsol, corrected for its size, and set against HSE06's band edges", "program": "VASP 6.6.1, with our DFT code for the band edges and the permittivity, and pydefect 0.10.1 for the correction", "known_error": "Twenty donors' levels were 0.15 eV from measured ones on average, but the seven deeper than 0.1 eV were 0.4 off and the worst 1.4; formation energies were 0.5 eV off for Schottky and Frenkel pairs, nearly all in halides, and a like calculation of neutral oxygen vacancies was 0.8 eV off."}, "notes": ["Charges from +1 to −1 were calculated, in a supercell of 90 atoms whose images lie 10.5 Å apart. There, at one mean-value k-point, away from Γ, VASP relaxed nine defect structures with PBEsol, and then, with r²SCAN, the best at each charge that the defect held. A relaxation stops, often at its first step in the second functional, once it is predicted to gain under 4 meV more in the first or 8 meV in the second, and that gain is counted. One that runs out of steps may have up to 50 meV left. The size correction (after Kumagai and Oba) uses a static permittivity of 13 to 21 by axis. Of two sites it is on the one that is lowest at a charge of +1, by 0.11 eV in PBEsol. Its other charges were started only there, and on another site its levels may differ.", "Only the nearest neighbours are listed, so longer bonds may be left out.", "The remaining notes are on the crystal's structure and ground state.", "In a wide-gap oxide of Ti, V, Nb, Ta, Mo or W, the gap in r²SCAN is typically 0 to 15% below the measured edge of absorption, by our tests."], "caution": "Some of these results are doubtful; see the notes after them.", "structure": {"cell": {"a": 6.089, "c": 16.547}, "sites": [["Ba", "2a", 0, 0, 0.25], ["Ba", "2b", 0, 0, 0], ["Ba", "4f", "1/3", "2/3", 0.1351], ["Nb", "4f", "1/3", "2/3", 0.6591], ["O", "6h", 0.4733, 0.0431, 0.25], ["O", "12i", 0.1101, 0.3553, 0.6088]], "relaxed_in": "r²SCAN", "starting_structure": "a calculated one from the Materials Project"}, "values": {"stable_charges": null, "transition_levels": null, "formation_energy_with_fermi_level_at_valence_band_top_eV": null, "formation_energy_with_fermi_level_in_mid_gap_eV": null}, "ground_state": {"method": "r²SCAN", "program": "our DFT code", "energy_above_hull_meV_per_atom": 0, "magnetic_order": "none"}, "notes_on_the_results": {"notes": ["The band edges are HSE06's, by our DFT code, 5.2 eV apart. Aligned by the mean electrostatic potential, HSE06's valence-band top lies 0.73 eV below r²SCAN's, and its conduction-band bottom 0.36 eV above r²SCAN's, whose gap is 4.07 eV with the supercell's settings. Unless it is said below, a deep level stays put while those edges move, so its depth changes by that edge's shift.", "The defect's levels aren't settled, since at a charge of 0 a run didn't finish or didn't settle.", "The study goes on without counting those runs of the defect, so none of the numbers below is settled. As the Fermi level rises through the gap, the defect's charge goes from +1 to 0, then −1. (+1/0) lies 4.23 eV above the valence-band top and 0.92 eV below the conduction-band bottom. (0/−1) lies 4.50 eV above the valence-band top and 0.66 eV below the conduction-band bottom. A missing state could only deepen the donor level.", "At a charge of +1, it has 2 Nb at 2.44 Å, 4 Ba at 2.73 to 3.45 Å and 6 O at 2.79 to 2.88 Å, where O had 2 Nb at 2.17 Å, 6 O at 2.70 to 2.89 Å and 4 Ba at 2.76 to 3.35 Å. At a charge of 0, with one unpaired electron and 77% of the atoms' spin on two Nb, it has 2 Nb at 2.46 Å, 3 Ba at 2.66 Å and 5 O at 2.80 to 2.95 Å, where O had 2 Nb at 2.17 Å, 5 O at 2.70 to 2.89 Å and 3 Ba at 2.76 Å, and lies 0.4 Å off the site. At a charge of −1, it has 2 Nb at 2.47 Å, 3 Ba at 2.59 to 2.63 Å and 5 O at 2.84 to 2.99 Å, where O had 2 Nb at 2.17 Å, 3 Ba at 2.76 Å and 4 O at 2.80 to 2.89 Å, and lies 0.5 Å off the site.", "Formation energy, not settled: −0.31 eV with the Fermi level in mid-gap (−2.88 eV at the valence-band top and 0.69 eV at the conduction-band bottom), under the conditions of growth that favour the defect most, with chemical potentials, counted from the elements at 0 K, of −5.77 eV for F and −4.67 eV for O, in equilibrium with solid Ba₆Nb₂O₁₁ (structure by analogy), solid BaF₂ from the Materials Project and solid BaNbO₃ from the Materials Project. Where the energy is below zero, the defect would form until it had moved the Fermi level.", "At a charge of 0 the defect can capture a hole from the valence-band top, which frees 4.23 eV. Its luminescence isn't settled, since its levels aren't, so these numbers are only for information. The atoms then move, by 3.7 amu^½ Å in mass-weighted distance, and give 1.36 eV to phonons, so the emission peaks at 2.88 eV. Of that relaxation, 0.28 eV is the correction for the cell's size, mostly for the ions' polarisation beyond it. The motion and its forces are only those within the cell. By the forces that set off that motion, the phonons' mean energy is 59 meV, and so the Huang–Rhys factor is 23. That makes the band 0.67 eV wide at half its height in the cold, and 0.74 eV at 300 K. The two states' parabolas cross 1.5 eV up, which is the classical barrier to capture without light. Any error in HSE06's gap passes into these energies.", "At a charge of 0 at least one starting structure didn't settle, or rearranged the whole cell, and is left out."]}, "run_times": {"this_property": ["Our DFT code, r²SCAN single point (30 atoms, 32 k-points): 15 s on 4 vCPUs (AMD EPYC).", "Our DFT code, HSE06 single point with band energies (30 atoms, 18 k-points, bands at 1 k-point): 1.8 min on 16 vCPUs (AMD EPYC).", "Our DFT code, r²SCAN single point with band energies (30 atoms, 50 k-points, bands at 4 k-points): 17 s on 4 vCPUs (AMD EPYC).", "Our DFT code, r²SCAN DFPT Γ-point phonons, permittivity and Born charges with their ground state (30 atoms, 32 k-points, further k-points of its own for the field's response): 1.8 min on 16 vCPUs (AMD EPYC).", "pydefect, finite-size charge corrections, 10 runs: 2 to 3 s each on 4 vCPUs (AMD EPYC), summing to 26 s.", "Its runs, timed or not, include those on the perfect crystal, and any on an element, but not those behind its hull of competing phases."]}}